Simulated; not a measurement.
{"formula": "GaPO2S2", "space_group": "P1", "property": "electric field gradients and quadrupole couplings", "method": {"name": "r²SCAN", "program": "dft", "known_error": "In our tests on 74 crystals, 83 quadrupole couplings of various elements lay typically 10% from the measured ones, and within 25% four times in five, though small ones can be far off."}, "notes": ["The gradients are for atoms at rest. Vzz is the tensor's principal value of largest size. A coupling is the size of eQVzz/h, for the isotope's tabulated quadrupole moment Q (Stone, IAEA, INDC(NDS)-0833, 2021). A site's number counts its element's sites in the structure's order.", "The remaining notes are on the crystal's structure and ground state.", "The gap in r²SCAN is typically 20 to 30% too narrow, by our tests."], "caution": "Some of these results are doubtful; see the notes after them.", "values": {"sites": {"Ga": {"Vzz_1e21_V_per_m2": -3.7, "asymmetry": 0.69, "Vzz_axis": "at 52° to its shortest bond (to O)", "isotope": "69Ga", "quadrupole_coupling_size_MHz": 15.3, "highest_NQR_line_MHz": 8.24}, "P": {"Vzz_1e21_V_per_m2": 1.2, "asymmetry": 0.96}, "O1": {"Vzz_1e21_V_per_m2": 11.4, "asymmetry": 0.27, "isotope": "17O", "quadrupole_coupling_size_MHz": 7.05, "highest_NQR_line_MHz": 2.09}, "O2": {"Vzz_1e21_V_per_m2": 11.1, "asymmetry": 0.36, "isotope": "17O", "quadrupole_coupling_size_MHz": 6.85, "highest_NQR_line_MHz": 2.01}, "S1": {"Vzz_1e21_V_per_m2": 17.4, "asymmetry": 0.91, "isotope": "33S", "quadrupole_coupling_size_MHz": 29.1, "highest_NQR_line_MHz": 16.5}, "S2": {"Vzz_1e21_V_per_m2": 16.2, "asymmetry": 0.99, "isotope": "33S", "quadrupole_coupling_size_MHz": 27.2, "highest_NQR_line_MHz": 15.7}}}, "structure": {"cell": {"a": 5.099, "b": 5.349, "c": 5.424, "alpha": 94.08, "beta": 115.55, "gamma": 114.75}, "sites": [["Ga", "1a", 0, 0, 0], ["P", "1a", 0.4985, 0.2301, 0.7688], ["O", "1a", 0.2513, 1.0004, 0.8345], ["O", "1a", 0.7231, 0.1203, 0.7445], ["S", "1a", 0.2837, 0.3543, 0.4252], ["S", "1a", 0.759, 0.6021, 0.1072]], "relaxed_in": "r²SCAN", "starting_structure": "a calculated one from the Open Quantum Materials Database"}, "ground_state": {"method": "r²SCAN", "program": "dft", "energy_above_hull_meV_per_atom": 83, "magnetic_order": "none"}, "notes_on_the_results": {"notes": ["By Löwdin's projections, Ga's p orbital along the axis of Vzz holds 0.49 electrons, and the two across it 0.45 each on average. These counts move charge from anions to cations, so they compare only between sites with like neighbours, and to about 0.03 electron. In our tests an imbalance of under 0.2 electron followed the gradient poorly.", "Where the asymmetry is near 1, Vzz's sign and axis say little."]}, "run_times": {"this_property": ["r²SCAN single point with electric field gradients (6 atoms, 392 k-points): 33 s on 4 vCPUs (Intel Xeon).", "r²SCAN single point (6 atoms, 392 k-points): 43 s on 4 vCPUs (Intel Xeon).", "Together these used 5.1 vCPU-minutes."]}}